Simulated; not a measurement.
{"formula": "Ca3Ni4In2", "space_group": "C2/m", "property": "Bader charges", "method": {"name": "r²SCAN, with Bader's analysis of the density", "program": "our DFT code", "known_error": "In our tests on over 100 crystals, our DFT code's and VASP's mean charges of an element differed by 0.01 e in the median, and by about 0.3 e at most, in perchlorates, where our DFT code's match a calculation with all the electrons."}, "notes": ["Sites are numbered by element in the order of the structure's list, and are given only where an element's atoms differ by 0.05 e or more.", "A Bader charge is not an oxidation state: in a salt it's usually smaller, and in an alloy it also counts how the atoms share the space.", "Our own script averages the atoms' charges, and gives any maximum of the density on a bond between two like atoms of a non-metal or metalloid to those atoms.", "Electrons between the atoms, as in an electride, count as an atom's unless the density has a maximum there."], "values": {"mean_charges_e": {"Ca": 1.34, "Ni": -0.81, "In": -0.39}, "charges_of_unlike_sites_e": {"Ca1": 1.38, "Ca2": 1.31, "Ni1": -0.91, "Ni2": -0.71}, "mean_basin_volumes_Å3": {"Ca": 14.9, "Ni": 21.2, "In": 26.8}}, "structure": {"cell": {"a": 10.322, "b": 4.282, "c": 8.412, "beta": 99.53}, "sites": [["Ca", "2a", 0, 0, 0], ["Ca", "4i", 0.3731, 0, 0.6197], ["Ni", "4i", 0.0798, 0, 0.6245], ["Ni", "4i", 0.2541, 0, 0.9205], ["In", "4i", 0.3222, 0, 0.2277]], "relaxed_in": "r²SCAN", "starting_structure": "a calculated one from the Open Quantum Materials Database"}, "ground_state": {"method": "r²SCAN", "program": "our DFT code", "energy_above_hull_meV_per_atom": 72, "magnetic_order": "none"}, "run_times": {"this_property": ["Our DFT code, r²SCAN single point with Bader charges (9 atoms, 480 k-points): 24 s on 16 vCPUs (Intel Xeon)."]}}